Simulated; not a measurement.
{"step": "cyclo[C(CHCH)CHCHCHCH]* → cyclo[C(CHC)CHCHCHCH]* + H*", "face": "Ir(111)", "about": "Part of a network of reactions for the thermal atomic layer deposition of Ir on itself. The slab was cut from the crystal at rev-vdW-DF2's lattice (a = 3.859 Å), and is 11.1 Å thick, with its lowest 67% of atoms held. In rev-vdW-DF2's tests of this slab with Cl, CO and an adatom, a finer k-mesh than the energies' moved an energy of adsorption by up to 0.02 eV (1.0%), a wider cell (where the site was the same) by 0.05 eV (2.3%), and more held layers by 0.06 eV (2.9%), where the percentages are of those energies' mean size.", "method": "Plane-wave PAW DFT in our DFT code. rev-vdW-DF2 made the structures and vibrations, from starts that learned potentials proposed, and r²SCAN+rVV10, optB88-vdW and RPBE are single points on those structures. optB88-vdW is close kin to rev-vdW-DF2, so their agreement shows little, and RPBE has no dispersion, so it binds large fragments too weakly. A star marks what is adsorbed. Each fragment is alone in its cell on a clean face, where a film that grows is crowded and rough. Energies are electronic, with no zero-point energy unless they say so. The slab is Ir96, with its lowest 64 atoms held, in a cell of 1.03 nm² by 27.5 Å, with a dipole correction. Its k-mesh is 2×2 shifted for structures and 3×3 shifted for energies, which are extrapolated from a Gaussian smearing of 0.2 eV. Each energy had a search for lower electronic states. rev-vdW-DF2's also tested for a magnet, and the other methods have spin only where it found one. Wavenumbers are with the slab held still, so by the reduced mass the stretch of a bond to one of its atoms is too low, by up to about half where that atom is much the lighter. Reactants and products are each at their lowest found, and apart, from runs that aren't among those timed here. Atoms count as bonded within 1.22 times the sum of their covalent radii plus 0.1 Å, and hollows of different stacking aren't told apart.", "search": "The learned potential PET-MAD began 18 scans and 40 guesses with the bonds half made, and refined the lowest, which it also tried at 24 other places. Another learned potential climbed from 32 copies of the lowest tops. DFT tried 2 of the lowest paths, and a lower one may exist. Moves between sites and conformers are taken to be faster than the step. One calculator jumped between all these structures, which is the likely cause of any warning on its trajectory's energy.", "known_errors": ["Against 15 barriers of small molecules on Ru, Rh, Ir and NiAl, derived from measurements (three are those of functionals that match molecular beams, one of them RPBE), the mean absolute error was 0.41 eV (46% of the mean size) in rev-vdW-DF2, 0.50 (55%) in r²SCAN+rVV10, 0.35 (39%) in optB88-vdW and 0.16 (18%) in RPBE. On average rev-vdW-DF2 put the 7 from the gas 0.56 eV (77%) too low, the 5 splittings on the surface 0.29 eV (31%) too low and the 3 recombinations 0.28 eV (22%) too high. In rev-vdW-DF2, 29 differences between them of over 0.2 eV (0.87 on average) were 58% off, and 86% had the right sign. So rev-vdW-DF2 missed our pass mark (0.2 eV and 25%, with differences under 50% off and 85% right in sign). RPBE met it. Trends between faces are barely tested. No measured case had a halogen, a precursor or a large ligand, or was on Mo or a silicide.", "A random 162 steps were searched again on PET-MAD alone, about three times as hard and from another seed. In rev-vdW-DF2 its top was over 0.1 eV lower (about 14% of a typical barrier) in 24, and that much higher in 11. Only 10 of the lower ones were converged saddles that lead to the products, and those were at most 0.5 eV lower.", "As a test of the program alone, VASP made r²SCAN+rVV10 single points on the same structures for 1099 steps of smaller fragments without spin. Its barriers differed from our DFT code's by a mean 0.004 eV (0.6% of their mean size), and by at most 0.03."], "outcome": "The top is a saddle that was converged on DFT's forces, with a negative curvature along its mode. DFT relaxations from its two sides gave the structures before and after it. Those could stop at 0.05 eV/Å, so either may be a shelf and no true minimum.", "top_above_the_reactants_eV": {"rev-vdW-DF2": 0.56, "r²SCAN+rVV10": 0.53, "optB88-vdW": 0.62, "RPBE": 0.58, "range": "0.09 eV, 16% of their mean size (0.09 eV without RPBE)"}, "reaction_energy_eV": {"rev-vdW-DF2": 0.06, "r²SCAN+rVV10": 0.03, "optB88-vdW": 0.1, "RPBE": 0.09, "range": "0.07 eV, of values near zero (0.07 eV without RPBE)", "signs": "too near zero to tell"}, "rates": {"about": "By transition-state theory, at kT/h over the highest in free energy of the top and the two sides, with no tunnelling, diffusion or count of equivalent paths. Where two fragments meet, a constant is per site, and is to be multiplied by both coverages. The adsorbate's atoms vibrate harmonically on a rigid slab, with imaginary modes and those under 50 cm⁻¹ raised to that, which understates the entropy of what is loosely bound.", "°C": [200, 300, 400], "forward": {"rev-vdW-DF2_zero_point_change_to_the_top_eV": -0.15, "rev-vdW-DF2_prefactor_over_the_top_at_300_°C_per_s": "1.0e+13", "log10_rate_constant_per_s": {"rev-vdW-DF2": [8.6, 9.4, 10.0], "r²SCAN+rVV10": [8.9, 9.7, 10.3], "optB88-vdW": [8.0, 8.9, 9.6], "RPBE": [8.3, 9.2, 9.8], "range": [0.9, 0.8, 0.7], "range_without_RPBE": [0.9, 0.8, 0.7]}}, "backward": {"rev-vdW-DF2_zero_point_change_to_the_top_eV": -0.03, "rev-vdW-DF2_prefactor_over_the_top_at_300_°C_per_s": "7.8e+12", "log10_rate_constant_per_s": {"rev-vdW-DF2": [7.9, 8.8, 9.4], "r²SCAN+rVV10": [7.9, 8.8, 9.4], "optB88-vdW": [7.7, 8.6, 9.3], "RPBE": [7.9, 8.8, 9.4], "range": [0.2, 0.2, 0.1], "range_without_RPBE": [0.2, 0.2, 0.1]}}}, "in_rev-vdW-DF2": {"apart": {"cyclo[C(CHCH)CHCHCHCH]*": "C to 2 Ir; C to 1 Ir (×6)", "cyclo[C(CHC)CHCHCHCH]*": "C to 3 Ir; C to 1 Ir (×6)", "H*": "H to 1 Ir"}, "along_the_path": {"before": {"eV_against_the_top_on_the_structures_mesh": -0.55, "parting_C1–H2_Å": 1.1, "bonded": "C to 2 Ir; C to 1 Ir (×6)"}, "top": {"eV_against_the_top_on_the_structures_mesh": 0.0, "parting_C1–H2_Å": 1.54, "bonded": "C to 3 Ir; H to 1 Ir; C to 1 Ir (×6)"}, "after": {"eV_against_the_top_on_the_structures_mesh": -0.46, "parting_C1–H2_Å": 2.48, "bonded": "C to 3 Ir; H to 1 Ir; C to 1 Ir (×6)"}}, "at_the_top": {"bonds_to_the_slab_Å": {"C1–Ir(s)": [1.97, 2.12, 2.16], "H2–Ir(s)": [1.68], "C3–Ir(s)": [2.14], "C5–Ir(s)": [2.42], "C6–Ir(s)": [2.13], "C8–Ir(s)": [2.25], "C10–Ir(s)": [2.27], "C12–Ir(s)": [2.15]}, "own_bonds_Å": {"C1–C3": 1.46, "C3–C5": 1.49, "C5–C6": 1.5, "C6–C8": 1.49, "C8–C10": 1.43, "C5–C12": 1.45, "C10–C12": 1.5}, "bader_charge_e": -0.43, "bader_charges_e": {"C1": -0.35, "C3": -0.06, "C5": -0.05, "C6": -0.09, "C8": -0.08, "C10": -0.08, "C12": -0.08}, "work_function_eV": {"clean": 5.75, "with_it": 4.47}, "d_band_centre_of_the_bonded_atoms_when_clean_eV": -2.13, "largest_move_of_a_slab_atom_Å": 0.27, "wavenumbers_cm-1": "866i 122 164 210 331 374 393 418 498 509 524 563 586 634 688 749 798 819 823 838 884 897 940 947 1038 1075 1132 1172 1230 1266 1299 1318 1362 1838 3031 3034 3082 3096 3108", "structure_Å": "C1 0.00 0.00 1.38; H2 -0.02 -1.46 1.86; C3 -1.02 0.76 2.09; H4 -1.71 0.25 2.77; C5 -1.05 2.25 2.10; C6 -2.36 2.98 2.10; H7 -3.19 2.55 2.68; C8 -2.03 4.42 2.27; H9 -2.73 5.12 2.74; C10 -0.61 4.58 2.27; H11 -0.08 5.41 2.75; C12 0.01 3.22 2.15; H13 1.00 3.00 2.57; Ir(s) -0.07 -1.82 0.22; Ir(s) -1.52 0.55 0.02; Ir(s) 1.38 0.54 0.08; Ir(s) -0.01 2.92 0.03; Ir(s) -2.85 2.91 0.03; Ir(s) -1.41 5.25 0.27"}}, "run_times": ["a search for a fragment's poses with the learned potential PET-MAD (109 atoms): 813 s on 16 vCPUs (AMD EPYC).", "a search for a step's saddles with the learned potential PET-MAD (109 atoms): 1,527 s on 16 vCPUs (AMD EPYC).", "rev-vdW-DF2 search for a saddle and its ends in our DFT code, with the learned potential PET-MAD choosing the steps (109 atoms): 1,066 s on 16 vCPUs (AMD EPYC).", "rev-vdW-DF2 relaxation of a slab in our DFT code (96 atoms): 58 s on 16 vCPUs (AMD EPYC).", "rev-vdW-DF2 single point on a slab in our DFT code, with a search for lower electronic states, 3 runs (96 to 109 atoms): 30 to 722 s each on 16 vCPUs (AMD EPYC).", "r²SCAN+rVV10 single point on a slab in our DFT code, with a search for lower electronic states, 2 runs (96 to 109 atoms): 206 to 319 s each on 16 vCPUs (AMD EPYC).", "optB88-vdW single point on a slab in our DFT code, with a search for lower electronic states, 2 runs (96 to 109 atoms): 52 to 112 s each on 16 vCPUs (AMD EPYC).", "RPBE single point on a slab in our DFT code, with a search for lower electronic states, 2 runs (96 to 109 atoms): 39 to 80 s each on 16 vCPUs (AMD EPYC).", "searches for saddles and their ends with a learned potential, and not DFT (109 atoms): 19 s on one shared H100.", "rev-vdW-DF2 force constants of an adsorbate by finite differences in our DFT code, 3 runs (109 atoms): 711 to 930 s each on 16 vCPUs (AMD EPYC)."]}